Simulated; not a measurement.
{"material": "amorphous SiO₂/largely crystalline HfO₂ with an oxide layer of 75% Al and 25% P", "family": "dipole layers between amorphous silica and largely crystalline hafnia", "design": {"dopant": "Al", "codopant": "P", "share": 25}, "added_cations_1e14_per_cm2": {"Al": 5.44, "P": 1.81}, "method": "Learned potentials made this structure. NEP89 quenched the two films, and PET-MAD relaxed them, and then, with every mass set to 25 u, melted the middle of the stack at 5000 K, held it at 3200 K for 4.5 ps, cooled it to 1400 K in 9 ps and then to 100 K, and relaxed it. r²SCAN at 500 eV (PAW, Γ point, dipole correction) then relaxed it for up to 12 steps, towards 0.12 eV/Å. Atoms tagged 0 stayed where the potentials put them, and those tagged 2 moved as one body. The undoped stacks' and crystalline oxides' values were calculated beforehand in the DFT code, with the same PAW files. A threshold shift is the vacuum step of a blank, which is the same stack with a layer of HfO₂, less this stack's. In trials with P alone, no chain of bonds joined the silica to the hafnia in 3 of 16 cells. The shift of such a cell is that of two separate faces with the oxide between them, and not of a bonded gate stack.", "check_against_measurements": "This method missed its check: for six elements, differences between mean shifts were 0.32 V off, where 0.25 was allowed and predicting no change gives 0.44. That supports a large change's direction, and not its size. The other quantities are unchecked. Measured with Al alone, in other stacks: +40 mV for each 10¹⁴/cm² (Suarez-Segovia et al., IEEE Electron Device Letters), and +0.12 V for 0.56 nm of its oxide (Zheng et al., IEEE Transactions on Electron Devices, 2022). No measured shift was compared for P.", "limits": "There is no silicon channel, gate metal or fixed charge, and the layer was put at the interface by hand. The potentials have no explicit long-range electrostatics. PET-MAD's energies favour large dipoles more than r²SCAN's do, so it probably exaggerates differences between layers. The slab's free faces can set its gap. The melt's height is fixed by an assumed volume for each oxide, which the added thickness mostly repeats.", "note": "This is one small glass. Its step scatters from glass to glass by 0.6 to 1.2 V, depending on the layer, so only the mean of many is a prediction. A state's shares are as the DFT code divides it among the atoms, and another division would give other shares.", "zero_of_the_shifts": "The blank only adds HfO₂ to HfO₂, which should shift nothing, yet its vacuum step lies 0.26 ± 0.05 V from that of the stack with no layer, for an unknown cause. So the zero of these shifts is unsure by about that much, and those from the blank were mostly more negative than the measured ones.", "threshold_shift_of_all_cells_V": {"mean": 0.041, "standard_error": 0.094, "cells": 127, "mean_from_the_stack_with_no_layer": 0.302}, "r2SCAN": {"vacuum_step_hafnia_less_silica_eV": -2.092, "slab_gap_eV": 3.677, "highest_filled_state_shares": {"Si": 0.02, "O": 0.95, "Hf": 0.01, "Al": 0.01, "P": 0.0}, "lowest_empty_state_shares": {"Si": 0.0, "O": 0.4, "Hf": 0.59, "Al": 0.01, "P": 0.0}, "threshold_shift_V": -0.212, "largest_force_left_eV_per_angstrom": 0.08, "dopants": {"Al": {"effective_coordination_number": 4.29, "oxygen_bond_angstrom": 1.791, "share_of_its_oxygens_on_Si": 0.48, "share_of_its_oxygens_on_Hf": 0.52}, "P": {"effective_coordination_number": 3.98, "oxygen_bond_angstrom": 1.536, "share_of_its_oxygens_on_Si": 0.5, "share_of_its_oxygens_on_Hf": 0.25}}, "Si_O_Si_bridges": 38, "oxygens_on_one_Si": 20, "O_O_bonds": 0}, "structure_from_the_learned_potentials": {"cell_angstrom": [10.5, 10.5, 29.0], "elements": "Si O Si Si Si O O Si O O Si O O O O O Si O Si O O O O Si O Si Si O O O O Si O O O Si Si Si O O O Si Si Si Si O Si O O O O O O Si O O Si O O O O O O O O O Si O O Si O O Hf Hf O O O O Hf O Hf O O O O O O O Hf O O O O Hf Hf O O O Hf Hf O O Hf Hf O O O Hf O O O O O O O Hf Hf O Hf O O O O O O O O Hf O Hf O Hf Hf O O Hf O Hf O Hf O Hf Hf O Al O O P O Al O O Al Al O Al O O O P O O O O Al O", "tags": "0001010000011000011101010110001101000011101101101010110000110100111010112122212111221112112122221221222122112211222122111122111212112112212211111111111111111111111111", "positions_angstrom": [[4.517, 4.554, 6.207], [3.075, 4.313, 6.901], [4.161, 9.939, 6.224], [9.1, 7.63, 12.625], [8.043, 7.101, 6.29], [4.34, 0.499, 10.225], [4.951, 3.144, 5.551], [3.866, 0.668, 8.705], [1.1, 3.578, 8.567], [8.564, 9.489, 8.656], [5.426, 1.963, 6.568], [7.312, 0.022, 10.524], [1.61, 4.058, 11.653], [9.339, 2.092, 8.296], [1.422, 2.11, 6.46], [8.844, 5.83, 5.694], [1.598, 0.598, 7.041], [8.685, 8.745, 13.772], [5.559, 3.137, 12.708], [8.815, 8.334, 11.157], [9.036, 8.365, 6.352], [3.495, 5.864, 11.247], [6.899, 2.22, 7.133], [6.537, 5.998, 13.188], [2.257, 0.732, 8.519], [4.775, 6.824, 10.891], [8.754, 9.688, 10.237], [7.51, 6.721, 7.788], [4.508, 1.939, 7.922], [8.569, 0.456, 6.399], [3.066, 9.983, 12.231], [2.102, 9.88, 13.533], [5.689, 4.797, 7.314], [2.371, 8.473, 14.265], [2.621, 10.382, 6.005], [6.006, 6.187, 8.086], [9.541, 4.578, 6.409], [8.461, 1.982, 6.914], [4.386, 8.38, 10.6], [5.61, 6.174, 9.651], [9.919, 0.171, 10.672], [9.264, 9.726, 7.188], [3.071, 4.537, 12.078], [4.355, 9.821, 11.34], [1.624, 3.633, 7.014], [4.175, 3.367, 11.89], [5.458, 10.152, 16.531], [5.227, 0.574, 5.753], [5.668, 6.938, 12.199], [0.638, 4.596, 6.15], [9.952, 4.465, 13.172], [5.017, 7.252, 7.366], [2.435, 0.672, 14.46], [8.923, 8.357, 15.304], [9.304, 4.631, 8.043], [4.519, 5.859, 5.216], [5.155, 7.275, 5.739], [0.322, 10.137, 7.233], [9.351, 4.82, 16.115], [8.138, 0.572, 12.805], [6.736, 7.377, 5.355], [10.462, 1.559, 15.936], [4.384, 8.617, 5.318], [4.37, 9.854, 7.864], [8.061, 6.42, 12.863], [9.813, 3.581, 10.523], [0.08, 3.592, 11.97], [8.979, 3.137, 5.892], [5.707, 10.149, 12.313], [10.008, 3.449, 8.928], [6.462, 4.456, 12.653], [0.007, 2.149, 12.711], [3.676, 2.866, 22.264], [1.82, 6.641, 19.658], [8.919, 1.455, 21.778], [3.678, 1.493, 23.738], [1.928, 3.983, 21.961], [3.608, 0.078, 19.771], [0.177, 2.869, 22.259], [5.616, 4.681, 19.249], [5.634, 0.81, 19.835], [3.695, 7.874, 20.044], [5.424, 1.455, 21.778], [3.674, 6.753, 23.709], [3.741, 2.68, 19.984], [0.218, 2.144, 20.062], [0.327, 5.404, 19.841], [1.931, 9.24, 21.95], [5.485, 6.698, 19.23], [5.872, 8.894, 15.662], [7.176, 4.314, 23.782], [0.077, 8.072, 19.986], [3.673, 4.311, 23.784], [0.179, 8.123, 22.23], [5.424, 5.461, 23.347], [8.924, 3.98, 21.967], [7.99, 7.116, 15.671], [3.682, 9.549, 23.768], [8.929, 0.199, 23.355], [1.982, 1.249, 16.236], [5.424, 3.981, 21.972], [0.178, 4.314, 23.776], [7.179, 8.12, 22.234], [4.015, 3.89, 18.176], [0.175, 6.753, 23.702], [5.422, 6.708, 21.756], [6.478, 0.852, 16.092], [9.084, 6.365, 19.744], [5.433, 9.238, 21.952], [1.928, 6.713, 21.751], [1.594, 5.888, 15.279], [5.346, 2.675, 14.224], [7.173, 1.495, 23.739], [0.18, 9.551, 23.768], [0.178, 1.494, 23.729], [10.45, 8.81, 17.888], [3.68, 8.121, 22.231], [7.173, 6.754, 23.71], [8.815, 1.306, 19.727], [6.581, 6.259, 17.426], [1.612, 0.02, 17.926], [9.546, 0.063, 18.386], [8.92, 6.71, 21.752], [7.183, 9.55, 23.773], [8.084, 2.56, 15.243], [2.526, 2.484, 17.779], [0.01, 8.107, 15.723], [1.928, 5.461, 23.34], [8.285, 4.894, 18.647], [7.173, 2.867, 22.265], [1.787, 7.927, 18.036], [8.633, 1.011, 16.561], [8.926, 5.461, 23.342], [4.614, 7.665, 17.617], [9.286, 7.192, 17.925], [5.431, 0.199, 23.356], [1.932, 1.457, 21.776], [9.899, 3.496, 14.895], [8.928, 9.238, 21.95], [1.932, 0.199, 23.354], [5.883, 6.112, 14.645], [2.098, 1.479, 19.552], [3.447, 9.14, 18.277], [7.183, 7.416, 20.035], [6.066, 7.2, 16.016], [8.688, 9.535, 16.373], [0.546, 9.98, 13.15], [2.49, 4.67, 15.132], [3.132, 4.798, 13.717], [6.321, 2.562, 15.629], [8.207, 2.27, 18.03], [3.19, 5.472, 18.897], [9.973, 0.546, 12.365], [8.329, 5.928, 17.02], [3.832, 10.474, 16.584], [7.02, 3.667, 18.612], [5.613, 10.082, 18.18], [6.363, 1.996, 11.803], [7.322, 0.002, 20.181], [6.913, 0.561, 11.915], [6.988, 2.559, 20.084], [3.555, 4.535, 16.198], [5.832, 3.211, 17.234], [1.586, 3.393, 15.206], [1.063, 7.371, 14.449], [0.086, 7.162, 13.009]]}, "structure_after_r2SCAN": {"cell_angstrom": [10.5, 10.5, 29.0], "elements": "Si O Si Si Si O O Si O O Si O O O O O Si O Si O O O O Si O Si Si O O O O Si O O O Si Si Si O O O Si Si Si Si O Si O O O O O O Si O O Si O O O O O O O O O Si O O Si O O Hf Hf O O O O Hf O Hf O O O O O O O Hf O O O O Hf Hf O O O Hf Hf O O Hf Hf O O O Hf O O O O O O O Hf Hf O Hf O O O O O O O O Hf O Hf O Hf Hf O O Hf O Hf O Hf O Hf Hf O Al O O P O Al O O Al Al O Al O O O P O O O O Al O", "tags": "0001010000011000011101010110001101000011101101101010110000110100111010112122212111221112112122221221222122112211222122111122111212112112212211111111111111111111111111", "positions_angstrom": [[4.517, 4.554, 6.207], [3.075, 4.313, 6.901], [4.161, 9.939, 6.224], [9.131, 7.629, 12.548], [8.043, 7.101, 6.29], [4.344, 0.523, 10.22], [4.951, 3.144, 5.551], [3.866, 0.668, 8.705], [1.1, 3.578, 8.567], [8.564, 9.489, 8.656], [5.426, 1.963, 6.568], [7.265, -0.043, 10.545], [1.638, 3.991, 11.616], [9.339, 2.092, 8.296], [1.422, 2.11, 6.46], [8.844, 5.83, 5.694], [1.598, 0.598, 7.041], [8.711, 8.778, 13.654], [5.578, 3.173, 12.623], [8.846, 8.292, 11.071], [9.036, 8.365, 6.352], [3.456, 5.894, 11.18], [6.899, 2.22, 7.133], [6.55, 6.022, 13.148], [2.257, 0.732, 8.519], [4.754, 6.844, 10.864], [8.738, 9.687, 10.234], [7.51, 6.721, 7.788], [4.508, 1.939, 7.922], [8.569, 0.456, 6.399], [2.977, 10.004, 12.147], [2.088, 10.001, 13.498], [5.689, 4.797, 7.314], [2.371, 8.616, 14.268], [2.621, 10.382, 6.005], [6.006, 6.187, 8.086], [9.541, 4.578, 6.409], [8.461, 1.982, 6.914], [4.365, 8.4, 10.594], [5.608, 6.186, 9.648], [9.848, 0.207, 10.722], [9.264, 9.726, 7.188], [3.081, 4.551, 12.004], [4.31, 9.841, 11.322], [1.624, 3.633, 7.014], [4.208, 3.413, 11.795], [5.514, 10.237, 16.38], [5.227, 0.574, 5.753], [5.647, 6.94, 12.173], [0.638, 4.596, 6.15], [10.04, 4.595, 13.111], [5.017, 7.252, 7.366], [2.5, 0.828, 14.335], [8.926, 8.43, 15.198], [9.304, 4.631, 8.043], [4.519, 5.859, 5.216], [5.155, 7.275, 5.739], [0.322, 10.137, 7.233], [9.39, 4.94, 16.003], [8.056, 0.598, 12.828], [6.736, 7.377, 5.355], [10.509, 1.659, 15.84], [4.384, 8.617, 5.318], [4.37, 9.854, 7.864], [8.075, 6.442, 12.815], [9.801, 3.603, 10.516], [0.086, 3.63, 11.944], [8.979, 3.137, 5.892], [5.633, 10.197, 12.326], [10.008, 3.449, 8.928], [6.502, 4.479, 12.603], [-0.118, 2.23, 12.748], [3.738, 2.904, 22.13], [1.896, 6.705, 19.519], [8.982, 1.493, 21.644], [3.741, 1.532, 23.604], [1.991, 4.022, 21.828], [3.668, 0.143, 19.626], [0.24, 2.907, 22.125], [5.695, 4.726, 19.16], [5.708, 0.847, 19.709], [3.764, 7.954, 19.9], [5.487, 1.493, 21.644], [3.736, 6.791, 23.575], [3.789, 2.75, 19.87], [0.282, 2.193, 19.937], [0.405, 5.474, 19.678], [1.994, 9.278, 21.816], [5.532, 6.741, 19.104], [5.916, 8.979, 15.508], [7.239, 4.352, 23.648], [0.149, 8.127, 19.866], [3.736, 4.349, 23.65], [0.242, 8.162, 22.096], [5.487, 5.5, 23.214], [8.987, 4.019, 21.833], [7.977, 7.221, 15.597], [3.745, 9.588, 23.634], [8.992, 0.237, 23.222], [2.014, 1.345, 16.125], [5.487, 4.02, 21.838], [0.241, 4.352, 23.643], [7.242, 8.158, 22.1], [4.093, 3.952, 18.071], [0.238, 6.792, 23.568], [5.484, 6.747, 21.622], [6.538, 0.937, 15.958], [9.148, 6.417, 19.611], [5.496, 9.276, 21.819], [1.991, 6.751, 21.618], [1.676, 5.999, 15.193], [5.352, 2.7, 14.134], [7.236, 1.534, 23.605], [0.243, 9.589, 23.634], [0.241, 1.533, 23.595], [10.5, 8.871, 17.762], [3.743, 8.159, 22.098], [7.236, 6.792, 23.576], [8.885, 1.366, 19.591], [6.601, 6.296, 17.332], [1.665, 0.087, 17.802], [9.603, 0.118, 18.264], [8.983, 6.748, 21.619], [7.246, 9.588, 23.639], [8.125, 2.668, 15.136], [2.616, 2.545, 17.655], [0.009, 8.147, 15.631], [1.99, 5.5, 23.207], [8.344, 4.956, 18.523], [7.236, 2.905, 22.131], [1.844, 7.993, 17.902], [8.68, 1.105, 16.431], [8.989, 5.499, 23.209], [4.683, 7.748, 17.443], [9.293, 7.291, 17.82], [5.494, 0.237, 23.223], [1.995, 1.495, 21.642], [9.949, 3.595, 14.812], [8.991, 9.277, 21.817], [1.994, 0.238, 23.22], [5.906, 6.145, 14.607], [2.166, 1.536, 19.418], [3.494, 9.212, 18.125], [7.233, 7.458, 19.92], [6.033, 7.287, 15.96], [8.73, 9.647, 16.22], [0.514, 10.111, 13.215], [2.546, 4.766, 15.052], [3.173, 4.852, 13.632], [6.369, 2.644, 15.511], [8.273, 2.347, 17.916], [3.321, 5.567, 18.799], [9.885, 0.603, 12.406], [8.347, 6.02, 16.905], [3.887, 10.555, 16.448], [7.082, 3.725, 18.498], [5.682, 10.17, 18.028], [6.356, 2.011, 11.719], [7.391, 0.049, 20.046], [6.858, 0.566, 11.901], [7.048, 2.6, 19.958], [3.618, 4.632, 16.111], [5.89, 3.265, 17.132], [1.63, 3.503, 15.143], [1.096, 7.462, 14.372], [0.139, 7.23, 12.924]]}, "run_times": ["melt and quench of 2 cells with the learned potential PET-MAD, 64 runs (166 atoms): 2,057 to 5,194 s each on 4 vCPUs (AMD EPYC, Intel Xeon).", "r²SCAN relaxation, 127 runs (166 atoms): 99 to 726 s each on 16 vCPUs (AMD EPYC, Intel Xeon).", "HSE06 single point, 4 runs (166 atoms): 439 to 823 s each on 16 vCPUs (AMD EPYC, Intel Xeon)."]}